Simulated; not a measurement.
{"formula": "Mg2AgAu", "space_group": "Fm-3m", "property": "orbital make-up of the electronic states", "method": {"name": "r²SCAN, with Löwdin's projections of the states", "program": "our DFT code", "known_error": "In our tests on 61 crystals, our DFT code and VASP agreed within 0.05 eV on a centre and 1 point on a share nine times in ten, but another choice of orbitals often changes a share by 10 to 60% of itself, and typically moves a centre by 0.1 eV, or by 0.3 for an early metal's d and 0.7 for a metal's p."}, "notes": ["Our DFT code projects the states on free atoms' orbitals, made orthogonal by Löwdin's method, and our own script averages over energy, so counts and shares are approximate.", "A shell's centre is the mean energy of the middle 80% of its filled states, over all its element's atoms, and its marks are the means around their 10% and 90% points. Its count includes its share of the bonds, so a formally empty shell has one too.", "Energies are from the Fermi level, and states are counted down to −12 eV. A shell may have gaps between its marks, so its centre is a mean and needn't be a level. Weight in a distant band can pull a mark far out, and the centre too.", "Densities of states are of both spins, and are converged to about 5%, except beside narrow peaks and in dips. Those at the Fermi level are averaged over about 0.1 eV, so beside a steep edge they take in its tail.", "These states are calculated without spin–orbit coupling, which would split Au 5d."], "caution": "Some of these results are doubtful; see the notes after them.", "values": {"filled_shells": {"Ag 4d": {"electrons_per_atom": 9.9, "centre_eV": -5.44, "lower_mark_eV": -6.2, "upper_mark_eV": -4.5}, "Au 5d": {"electrons_per_atom": 9.8, "centre_eV": -5.08, "lower_mark_eV": -6.0, "upper_mark_eV": -4.2}}, "states_at_the_fermi_level_per_eV_per_atom": 0.26, "mean_states_per_eV_per_atom_in_ranges_from_the_fermi_level": {"−1.5 to 0 eV": 0.29, "−0.3 to 0 eV": 0.27, "0 to 0.3 eV": 0.26, "0 to 1.5 eV": 0.25}, "shares_at_the_fermi_level_percent": {"Au 5d": 4, "Ag 4d": 2, "the rest": 94}, "states_at_the_fermi_level_per_eV_per_atom_of_its_element": {"Ag 4d": 0.025, "Au 5d": 0.04}}, "structure": {"cell": {"a": 6.561}, "sites": [["Mg", "8c", 0.25, 0.25, 0.25], ["Ag", "4a", 0, 0, 0], ["Au", "4b", 0.5, 0.5, 0.5]], "relaxed_in": "r²SCAN", "starting_structure": "a calculated one from the Open Quantum Materials Database"}, "ground_state": {"method": "r²SCAN", "program": "our DFT code", "energy_above_hull_meV_per_atom": 0, "magnetic_order": "none"}, "notes_on_the_results": {"notes": ["Within 1.5 eV of the Fermi level the density of states, per eV and atom and averaged over about 0.1 eV, is highest (0.31) at −1.20 eV. Within 1.5 eV of the Fermi level it is lowest (0.24) at +1.25 eV.", "The rest of the states lies in shells that aren't named, such as most elements' outer s, or in no orbital, as between the atoms. At the Fermi level it is so large that the named shells are a poor description. Most metals' empty p shells aren't projected on, so their neighbours' counts and shares take in part of that weight."]}, "run_times": {"this_property": ["Our DFT code, r²SCAN single point with density of states (4 atoms, 9×9×9 k-mesh, 17×17×17 k-mesh for the density of states): 10 s on 4 vCPUs (AMD EPYC)."]}}